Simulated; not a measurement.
{"material": "amorphous Al₃₈Y₂₃Si₂₁B₁₈ oxide", "family": "silicate glasses and oxynitrides", "design": {"base": "Al", "second": "Si", "second_percent": 21, "third": "Y", "third_percent": 23, "fourth": "B", "fourth_percent": 18, "nitrogen": 0}, "nominal_atomic_percent": {"Al": 14.59, "B": 6.91, "O": 61.61, "Si": 8.06, "Y": 8.83}, "method": "One cell of this glass, which learned potentials quenched from the melt and DFT then relaxed. One cell's values scatter about the glass's. Springs kept the hot anions from pairing. So fast a quench leaves more disorder than a real glass has, and the composition may really crystallise or unmix. VASP then calculated the cells in r²SCAN+rVV10 at one k-point, without spin. A cell counts as relaxed if no force is over 0.15 eV/Å. A learned potential proposes how the ions follow a strain or a field, and directions in which it slides are pinned. That can leave one cell's modulus a fifth too high. The moduli are Voigt's averages, an upper bound. Neighbours are counted within 1.32 times the cation's usual distance to its three nearest anions, and their means are over the cations. The mean bond length averages each kind of bond's median. The formation energy is from the elements' crystals and molecules, whose runs had their own cutoff and k-meshes, with no correction. The electrons' responses are plain r²SCAN's. The spectrum is of independent electrons on a finer mesh, with the empty bands raised by HSE06's shift. Tauc's line is fitted where α is 30,000 to 200,000 per cm, and no gap is given where it ends well below the cells' lowest transitions. The index is at 633 nm, from ε∞ in a finite field, with that spectrum's dispersion.", "check_against_measurements": {"summary": "Against measurements on dense films and bulk glasses of oxides and oxynitrides, this method's mean error, and its root-mean-square error in a change, were: density 1% low and 5% (45 cases); Young's modulus 18% low and 21% (29 cases); index 1% high and 3% (34 cases); dielectric constant κ 3% low and 37% (76 cases); Tauc gap 13% low and 23% (31 cases, and 1 with no value). Over amorphous materials of all sorts, they were 1% high and 2% for 50 bond lengths, and 1% high and 13% for 53 coordination numbers. No formation energy or thermal conductivity was compared.", "properties": {"density": {"bar": "met", "least_change_taken_as_resolved": "12%"}, "Young's modulus": {"bar": "missed, with an error in a change of 21% (23% among films), against a bar of 11% and 64% for predicting no change", "least_change_taken_as_resolved": "26%"}, "refractive index": {"bar": "missed, with an error in a change of 4.1% among films, against a bar of 3.5% and 19% for predicting no change", "least_change_taken_as_resolved": "7%"}, "dielectric constant κ": {"bar": "missed, with an error in a change of 37% (45% among films), against a bar of 15% and 90% for predicting no change", "least_change_taken_as_resolved": "45%"}, "Tauc gap": {"bar": "missed, with an error in a change of 23%, against a bar of 9% and 39% for predicting no change", "least_change_taken_as_resolved": "26%"}, "mean bond length": {"bar": "missed, with an error in a change of 2.7% among films, against a bar of 2% and 22% for predicting no change", "least_change_taken_as_resolved": "4%"}, "mean coordination number": {"bar": "missed, with an error in a change of 13% (15% among films), against a bar of 10% and 69% for predicting no change", "least_change_taken_as_resolved": "17%"}}}, "atoms_in_the_cell": {"Al": 14, "B": 7, "O": 61, "Si": 8, "Y": 9}, "density_g_per_cm3": 3.256, "youngs_modulus_gpa": 75.612, "mean_coordination": 4.447, "mean_bond_length_angstrom": 1.887, "formation_energy_ev_per_atom": -3.196, "bulk_modulus_gpa": 49.837, "shear_modulus_gpa": 30.314, "failures": [], "structure_from_the_learned_potential": {"cubic_cell_side_angstrom": 10.809, "positions_angstrom": {"Al": [[9.759, 2.469, 6.06], [0.125, 10.619, 5.178], [6.893, 5.745, 2.664], [8.896, 5.41, 9.865], [5.212, 3.929, 0.493], [3.515, 6.22, 10.332], [2.702, 10.076, 3.574], [10.672, 9.162, 2.443], [9.654, 3.695, 3.302], [4.597, 4.176, 4.147], [9.225, 10.64, 7.633], [4.358, 2.725, 8.6], [5.101, 7.523, 8.1], [5.282, 1.77, 6.051]], "B": [[6.431, 0.122, 4.087], [2.812, 1.016, 10.31], [8.721, 2.786, 0.684], [1.496, 6.228, 5.832], [7.97, 7.04, 7.971], [9.909, 4.462, 7.853], [6.791, 7.372, 5.807]], "O": [[5.04, 6.643, 9.59], [6.393, 2.868, 6.867], [6.182, 9.698, 3.305], [9.617, 9.733, 1.201], [9.087, 7.16, 7.308], [3.722, 4.218, 7.914], [6.308, 0.734, 8.988], [7.324, 0.919, 3.502], [0.036, 1.533, 5.11], [3.737, 8.644, 3.775], [3.615, 7.328, 0.879], [0.584, 3.812, 3.597], [1.89, 10.528, 5.059], [4.048, 1.548, 7.291], [0.154, 2.41, 9.814], [1.743, 0.256, 9.995], [3.793, 6.873, 7.219], [8.847, 5.249, 2.759], [4.921, 5.151, 5.668], [3.15, 4.794, 3.285], [5.78, 8.161, 5.428], [6.309, 4.481, 3.739], [4.891, 2.726, 1.79], [9.317, 2.718, 1.897], [10.097, 9.614, 4.004], [5.611, 7.091, 2.968], [5.785, 0.3, 5.249], [3.606, 0.703, 0.566], [5.657, 3.251, 9.719], [3.01, 2.237, 9.689], [10.531, 5.285, 8.87], [7.895, 6.843, 9.337], [4.19, 2.666, 4.925], [10.581, 3.804, 6.94], [2.321, 5.156, 5.945], [8.84, 1.477, 7.195], [1.328, 5.157, 1.495], [10.123, 9.716, 6.47], [8.872, 3.459, 4.875], [0.857, 6.755, 6.966], [7.827, 7.264, 1.876], [8.543, 4.479, 8.072], [3.5, 0.726, 3.101], [2.257, 2.704, 1.779], [1.143, 6.841, 4.69], [7.762, 6.823, 5.066], [8.595, 3.888, 10.651], [8.09, 1.668, 0.191], [10.103, 10.752, 9.17], [3.64, 4.6, 0.112], [2.042, 6.009, 9.385], [1.594, 9.243, 2.473], [9.686, 6.391, 0.308], [1.011, 1.211, 7.593], [6.711, 7.02, 7.23], [10.474, 7.385, 2.584], [5.337, 9.128, 8.6], [6.225, 5.279, 1.071], [6.952, 9.492, 10.706], [0.293, 7.97, 9.242], [7.959, 9.582, 8.332]], "Si": [[3.734, 5.327, 6.769], [6.557, 10.004, 9.138], [9.294, 6.556, 1.853], [3.636, 1.714, 1.853], [0.78, 6.636, 8.601], [0.56, 1.01, 9.119], [1.823, 4.078, 2.613], [5.327, 8.401, 3.865]], "Y": [[5.867, 7.503, 0.618], [2.267, 7.063, 2.574], [7.553, 2.462, 8.904], [7.182, 4.515, 5.792], [1.606, 3.899, 10.395], [7.805, 0.09, 1.614], [9.355, 8.768, 10.066], [9.957, 7.765, 5.394], [2.258, 1.771, 5.958]]}}, "structure_relaxed_by_dft": {"cubic_cell_side_angstrom": 10.777, "positions_angstrom": {"Al": [[9.722, 2.472, 6.041], [0.116, 10.603, 5.132], [6.898, 5.729, 2.664], [8.848, 5.397, 9.847], [5.237, 3.934, 0.472], [3.498, 6.218, 10.333], [2.717, 10.052, 3.56], [10.654, 9.153, 2.405], [9.644, 3.68, 3.299], [4.587, 4.19, 4.148], [9.177, 10.633, 7.601], [4.397, 2.663, 8.551], [5.035, 7.521, 8.071], [5.237, 1.739, 6.015]], "B": [[6.429, 0.107, 4.082], [2.849, 0.949, 10.265], [8.728, 2.758, 0.67], [1.467, 6.196, 5.823], [7.903, 7.047, 7.985], [9.873, 4.473, 7.816], [6.766, 7.335, 5.816]], "O": [[5.003, 6.656, 9.567], [6.318, 2.841, 6.876], [6.157, 9.657, 3.289], [9.577, 9.693, 1.168], [9.03, 7.276, 7.359], [3.665, 4.148, 7.896], [6.157, 0.797, 9.005], [7.34, 0.896, 3.505], [10.773, 1.541, 5.059], [3.712, 8.599, 3.792], [3.603, 7.312, 0.915], [0.613, 3.777, 3.591], [1.875, 10.538, 5.014], [3.996, 1.512, 7.236], [0.201, 2.363, 9.824], [1.782, 0.195, 9.913], [3.73, 6.835, 7.211], [8.849, 5.242, 2.76], [4.895, 5.133, 5.68], [3.158, 4.787, 3.265], [5.769, 8.134, 5.418], [6.294, 4.47, 3.737], [4.948, 2.673, 1.713], [9.309, 2.709, 1.891], [10.068, 9.575, 3.971], [5.605, 7.048, 2.977], [5.789, 0.278, 5.249], [3.62, 0.621, 0.568], [5.669, 3.313, 9.652], [3.068, 2.186, 9.675], [10.473, 5.299, 8.84], [7.824, 6.823, 9.348], [4.18, 2.664, 4.887], [10.559, 3.789, 6.929], [2.282, 5.109, 5.936], [8.792, 1.501, 7.176], [1.329, 5.108, 1.47], [10.071, 9.724, 6.431], [8.841, 3.472, 4.868], [0.827, 6.724, 6.961], [7.826, 7.269, 1.898], [8.497, 4.495, 8.009], [3.592, 0.688, 3.088], [2.308, 2.66, 1.784], [1.116, 6.82, 4.684], [7.752, 6.773, 5.094], [8.589, 3.856, 10.594], [8.095, 1.633, 0.175], [10.078, 10.709, 9.122], [3.657, 4.598, 0.132], [2.042, 5.984, 9.368], [1.605, 9.251, 2.444], [9.652, 6.374, 0.298], [0.982, 1.223, 7.548], [6.659, 6.988, 7.234], [10.499, 7.373, 2.532], [5.273, 9.135, 8.524], [6.256, 5.27, 1.059], [6.863, 9.488, 10.67], [0.328, 7.971, 9.252], [7.876, 9.65, 8.315]], "Si": [[3.69, 5.282, 6.773], [6.458, 10.03, 9.112], [9.288, 6.549, 1.849], [3.689, 1.67, 1.831], [0.781, 6.629, 8.599], [0.581, 0.976, 9.085], [1.845, 4.042, 2.592], [5.305, 8.363, 3.857]], "Y": [[5.86, 7.501, 0.625], [2.228, 7.041, 2.574], [7.526, 2.458, 8.887], [7.139, 4.484, 5.806], [1.655, 3.862, 10.332], [7.768, 0.068, 1.604], [9.313, 8.745, 9.998], [9.909, 7.764, 5.4], [2.222, 1.829, 5.928]]}}, "run_times": ["melt and quench on the learned potential PET-MAD-S 1.6 (with VASP's single points, to correct its pressure), 6 runs (99 atoms): 2,499 to 7,925 s each on 4 vCPUs (AMD EPYC, Intel Xeon).", "r²SCAN+rVV10 relaxation in VASP, 6 runs (99 atoms): 199 to 1,339 s each on 16 vCPUs (AMD EPYC, Intel Xeon).", "r²SCAN response to a field in VASP, 4 runs (99 atoms): 855 to 1,438 s each on 16 vCPUs (AMD EPYC, Intel Xeon).", "r²SCAN+rVV10 force constants in VASP, 4 runs (99 atoms): 439 to 877 s each on 16 vCPUs (AMD EPYC, Intel Xeon).", "r²SCAN+rVV10 elastic constants in VASP, 6 runs (99 atoms): 618 to 1,548 s each on 16 vCPUs (AMD EPYC, Intel Xeon).", "HSE06 levels in VASP, 4 runs (99 atoms): 167 to 265 s each on 16 vCPUs (AMD EPYC).", "r²SCAN optical spectrum in VASP, 4 runs (99 atoms): 470 to 594 s each on 16 vCPUs (AMD EPYC, Intel Xeon)."]}